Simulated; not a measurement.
{"formula": "La2MnScS6", "space_group": "P2_1/c", "property": "electric field gradients and quadrupole couplings", "method": {"name": "r²SCAN", "program": "dft", "known_error": "In our tests on 74 crystals, none a known magnet or with a U, 83 quadrupole couplings lay typically 10% from the measured ones, but small ones can be far off, and in four salts with nearly degenerate d orbitals Fe's Mössbauer splittings were mostly 1.6 to 3 times too large."}, "notes": ["The gradients are for atoms at rest. Vzz is the tensor's principal value of largest size. A coupling is the size of eQVzz/h, for the isotope's tabulated quadrupole moment Q (Stone, IAEA, INDC(NDS)-0833, 2021). A site's number counts its element's sites in the structure's order.", "The gradients are those of the magnetic state, whose order, uneven filling of the orbitals or slight distortion can give a site a gradient or an asymmetry that the structure's symmetry forbids. Where it makes a site's atoms differ, the largest is given. An NQR line leaves out the hyperfine field of that order, which would split it.", "The remaining notes are on the crystal's structure and ground state.", "r²SCAN can choose the wrong magnetic order, or give one to a crystal that really has none."], "caution": "Some of these results are doubtful; see the notes after them.", "values": {"sites": {"La": {"Vzz_1e21_V_per_m2": -6.47, "asymmetry": 0.45, "isotope": "139La", "quadrupole_coupling_size_MHz": 32.2, "highest_NQR_line_MHz": 6.76}, "Mn": {"Vzz_1e21_V_per_m2": -2.03, "asymmetry": 0.9, "isotope": "55Mn", "quadrupole_coupling_size_MHz": 16.2, "highest_NQR_line_MHz": 4.36}, "Sc": {"Vzz_1e21_V_per_m2": -3.79, "asymmetry": 0.97, "Vzz_axis": "towards a neighbouring S", "isotope": "45Sc", "quadrupole_coupling_size_MHz": 20.1, "highest_NQR_line_MHz": 3.88}, "S1": {"Vzz_1e21_V_per_m2": -3.11, "asymmetry": 0.35, "isotope": "33S", "quadrupole_coupling_size_MHz": 5.21, "highest_NQR_line_MHz": 2.66}, "S2": {"Vzz_1e21_V_per_m2": 6.57, "asymmetry": 0.22, "isotope": "33S", "quadrupole_coupling_size_MHz": 11.0, "highest_NQR_line_MHz": 5.56}, "S3": {"Vzz_1e21_V_per_m2": 6.28, "asymmetry": 0.18, "isotope": "33S", "quadrupole_coupling_size_MHz": 10.5, "highest_NQR_line_MHz": 5.3}}}, "structure": {"cell": {"a": 6.485, "b": 7.255, "c": 11.347, "beta": 124.62}, "sites": [["La", "4e", 0.2132, 0.1002, 0.7482], ["Mn", "2a", 0, 0, 0], ["Sc", "2d", 0.5, 0, 0.5], ["S", "4e", 0.1282, 0.1833, 0.4455], ["S", "4e", 0.2601, 0.68, 0.4502], ["S", "4e", 0.3486, 0.0219, 0.2393]], "relaxed_in": "r²SCAN", "starting_structure": "a calculated one from the Alexandria database"}, "ground_state": {"method": "r²SCAN", "program": "dft", "energy_above_hull_meV_per_atom": 28, "magnetic_order": "antiferromagnetic"}, "notes_on_the_results": {"notes": ["Where the asymmetry is near 1, Vzz's sign and axis say little.", "The remaining notes are on the crystal's structure and ground state.", "Calculated moments can open a gap as narrow as this crystal's in one that is really a metal, as r²SCAN's do in TaSe₂, though a real gap may also be wider."]}, "run_times": {"this_property": ["r²SCAN single point with electric field gradients (40 atoms, 112 k-points, spin-polarised): 3.1 min on 16 vCPUs (AMD EPYC)."]}}